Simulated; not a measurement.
{"material": "amorphous Si₈₁Al₁₃B₆ oxide", "nominal_atomic_percent": {"Al": 4.48, "B": 2.07, "O": 65.58, "Si": 27.88}, "how_its_cells_were_made": "The learned potential PET-MAD-S 1.6 cooled 6 melts of about 99 atoms (starting temperature 4300 to 4500 K) at 120 K/ps, with its pressure corrected to DFT's, to 45% of their starting temperature, and then to 300 K in a few ps. VASP, in r²SCAN+rVV10 without spin, then relaxed each glass's atoms and volume at 0 K. Springs kept the hot anions from pairing. So fast a quench leaves more disorder than a real glass has, and the composition may really crystallise or unmix.", "cell": "Number 3 of 6. One cell's values scatter about the glass's.", "atoms_in_the_cell": {"Al": 5, "B": 3, "O": 66, "Si": 27}, "structure": {"method": "A learned potential's quench, last relaxed in r²SCAN+rVV10 by our DFT code.", "cubic_cell_side_angstrom": 11.462, "positions_angstrom": {"Al": [[9.21, 8.58, 6.39], [1.11, 2.81, 4.15], [1.59, 5.24, 5.94], [11.2, 3.0, 7.37], [6.18, 1.3, 11.21]], "B": [[0.26, 5.57, 8.35], [8.88, 5.74, 5.81], [1.43, 1.18, 6.52]], "O": [[3.62, 3.65, 0.55], [10.68, 5.23, 9.13], [5.69, 7.31, 3.37], [8.05, 9.56, 1.16], [0.02, 2.28, 8.92], [4.97, 4.73, 4.48], [7.95, 6.07, 8.95], [11.03, 10.36, 8.49], [4.15, 9.07, 5.35], [3.58, 7.41, 8.13], [1.07, 6.62, 8.66], [7.13, 1.93, 7.25], [9.46, 5.23, 4.64], [4.81, 1.96, 8.34], [5.95, 9.93, 2.55], [11.04, 9.17, 6.08], [0.1, 1.28, 0.16], [11.43, 3.76, 11.13], [11.01, 5.73, 2.38], [9.33, 6.88, 6.37], [5.95, 6.6, 7.37], [2.52, 1.55, 7.2], [8.7, 7.73, 10.85], [5.28, 8.11, 0.82], [0.43, 4.71, 7.25], [6.9, 2.12, 9.92], [1.75, 6.92, 6.25], [6.27, 4.16, 8.33], [0.43, 1.81, 2.9], [7.87, 5.05, 6.42], [3.65, 8.85, 2.77], [4.45, 5.51, 2.1], [3.3, 6.77, 4.21], [1.71, 9.0, 4.52], [8.75, 9.32, 7.84], [0.96, 8.01, 1.79], [0.7, 2.22, 5.9], [8.66, 0.42, 5.7], [11.31, 7.09, 4.52], [10.87, 9.38, 3.35], [9.08, 5.14, 11.15], [5.54, 9.18, 7.49], [1.97, 5.6, 1.35], [9.63, 2.64, 6.84], [0.85, 10.81, 1.77], [11.4, 6.39, 11.38], [8.54, 9.29, 4.99], [8.0, 11.25, 3.29], [6.64, 6.08, 11.28], [0.58, 4.58, 4.53], [5.53, 7.83, 9.72], [10.53, 9.23, 0.63], [0.94, 11.37, 6.46], [4.62, 2.35, 5.74], [3.02, 4.39, 6.21], [3.98, 6.12, 11.1], [2.8, 3.08, 3.99], [2.45, 1.38, 1.33], [9.02, 10.3, 10.28], [9.0, 0.51, 8.3], [6.36, 10.61, 5.34], [4.5, 1.33, 11.21], [4.32, 11.34, 6.7], [1.68, 9.09, 7.71], [6.95, 0.46, 0.97], [2.13, 2.33, 10.37]], "Si": [[4.12, 1.44, 6.98], [8.07, 6.27, 10.55], [3.88, 3.64, 5.07], [10.64, 5.1, 10.75], [7.25, 10.71, 1.97], [3.46, 5.2, 0.88], [0.51, 2.37, 10.46], [0.63, 6.47, 1.37], [5.15, 7.76, 8.16], [7.04, 5.46, 7.76], [9.06, 9.19, 11.45], [10.87, 5.65, 3.98], [5.33, 7.02, 11.1], [3.2, 2.15, 0.13], [5.13, 10.05, 6.19], [9.4, 10.48, 8.73], [5.2, 8.54, 2.36], [3.18, 8.41, 4.25], [6.31, 2.56, 8.49], [2.06, 7.51, 7.69], [7.9, 10.74, 4.83], [0.08, 9.41, 1.85], [0.9, 0.97, 1.58], [8.63, 1.4, 6.99], [0.49, 10.04, 7.23], [4.65, 6.05, 3.59], [0.15, 8.65, 4.57]]}}, "density": {"method": "The volume that VASP's r²SCAN+rVV10 gave after the learned potential's quench.", "known_error": "It was 4% from the measured density (root mean square) in 45 oxide glasses and dense films.", "g_per_cm3": 2.18}, "thermal_conductivity": {"method": "Calculated by the harmonic theory of Allen and Feldman, in r²SCAN+rVV10 without spin, by our plane-wave PAW DFT code. That relaxed the cell's atoms again at its volume, to 0.003 eV/Å, and found its force constants by perturbation theory, at 500 eV and Γ. They were interpolated to 4×4×4 wavevectors, with the long-ranged forces of the Born charges. A mode's diffusivity sums its couplings to the others by the heat flux, and we gave that sum's delta function a Gaussian's standard deviation of 1.5 meV, which is four spacings of the lower half of the modes. The modes have Bose–Einstein statistics, and the structure is frozen at every temperature. Anharmonicity, the long free paths of sound waves, any electrons' heat and a film's interfaces are left out.", "known_error": "It usually reads low, and it failed its check on films. For about 55 bulk oxide glasses at room temperature, it gave a median 0.8 of the measured value, and 0.65 to 1.1 for eight in ten. About a quarter of those were measured as diffusivities, which we multiplied by our own heat capacities. For 19 oxide and nitride films the median was 0.8 too, but that range was 0.5 to 1.6, and it predicted the changes between one laboratory's films no better than assuming none. In–Zn and In–Ga–Zn oxides read 0.45 to 0.75, and no oxide of Hf or Zr could be checked. Other temperatures are nearly unchecked, and the cold values can be much lower still, as Si₃N₄'s was at 100 K.", "at_300_k_w_per_m_k": 0.934, "along_x_y_and_z_at_300_k_w_per_m_k": [0.856, 1.03, 0.918], "by_temperature_w_per_m_k": {"100 K": 0.471, "150 K": 0.651, "200 K": 0.775, "250 K": 0.866, "300 K": 0.934, "400 K": 1.03, "500 K": 1.09, "600 K": 1.13}}, "dielectric_response": {"method": "Perturbation theory in r²SCAN+rVV10 by our DFT code, on a shifted 2×2×2 mesh, with the ions' part from the harmonic modes at Γ. One soft mode can dominate that part in a cell.", "known_error": "These weren't themselves checked against measurements. In 356 oxide cells both constants were a median 2% above those of a method in VASP, whose static constant erred by about 25% against measured oxides. That one was 1.6 to 1.8 times too high for five of nine films with much La or Zr, and only 0.4 to 0.6 of the four highest measured constants, those of Nb₂O₅, SrTa₂O₆, LaLuO₃ and a bismuth borate.", "electronic_dielectric_constant": 2.15, "static_dielectric_constant": 3.9, "mean_born_charges_e": {"Al": 2.58, "B": 2.15, "O": -1.6, "Si": 3.2}}, "run_times": ["r²SCAN+rVV10 relaxation, perturbation theory with a field and Allen–Feldman sums in our DFT code (101 atoms): 428 s on 16 vCPUs (AMD EPYC)."]}